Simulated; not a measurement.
{"formula": "Ca8GaGe2", "space_group": "C2/m", "property": "magnetic moments under pressure", "method": {"name": "r²SCAN, from cells of slightly less and more volume with the shape and atoms relaxed, at 0 K", "program": "dft", "known_error": "In our tests of r²SCAN on three strongly magnetic metals, the net moment's fall with pressure was within 12% of the measured one in two of them, but three times too small in YFe₂, and in 29 crystals whose d ln m/d ln V was 1 or more, another meta-GGA found no magnetic order in half, and typically differed by a factor of two in the rest."}, "caution": "The crystal's structure or ground state is in some doubt; see the notes after the results.", "structure": {"cell": {"a": 19.139, "b": 5.076, "c": 7.127, "beta": 103.67}, "sites": [["Ca", "4i", 0.0916, 0, 0.4426], ["Ca", "4i", 0.1637, 0, 0.9634], ["Ca", "4i", 0.2887, 0, 0.6819], ["Ca", "4i", 0.4628, 0, 0.2045], ["Ga", "2a", 0, 0, 0], ["Ge", "4i", 0.307, 0, 0.2753]], "relaxed_in": "r²SCAN", "starting_structure": "a calculated one from the Alexandria database"}, "values": {"log_moment_slope_with_log_volume": 0.91, "hydrostatic_bulk_modulus_GPa": 27.2}, "ground_state": {"method": "r²SCAN", "program": "dft", "energy_above_hull_meV_per_atom": 76, "magnetic_order": "ferromagnetic"}, "notes_on_the_results": {"notes": ["With 2% less and more volume (steps of 0.02 in ln V), and the shape and atoms relaxed, in the same magnetic order, the pressure changes by +0.56 and −0.53 GPa, which is a bulk modulus of 27.2 GPa. Each 1% of volume changes a by 0.51%, b by 0.18% and c by 0.27%, and the angles too.", "The integral of the spin density's size, which is 0.22 μB per atom, changes by −1.94% when squeezed and by +1.69% when stretched, so d ln m/d ln V is 0.91. The net moment changes by −0.030 and +0.026 μB per formula unit.", "The remaining notes are on the crystal's structure and ground state.", "DFT often gives a metal weak moments that the real one lacks, so this one's may not be real."]}, "run_times": {"this_property": ["r²SCAN relaxation in a fixed cell, 7 runs (11 atoms, 280 k-points, spin-polarised): from 49 s to 2.2 min (both of those: 3 steps) on 16 vCPUs, summing to 9.4 min."]}}